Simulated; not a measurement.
{"formula": "NaCuAlF6", "space_group": "C2/c", "property": "magnetic ground state among collinear orders", "method": {"name": "r²SCAN+U (U = 3 eV on Cu)", "program": "dft", "known_error": "It can choose the wrong order, or give one to a crystal that really has none, and on three antiferromagnets of divalent Cu in our tests, r²SCAN with a U made the strongest coupling 1.3 to 1.9 times the measured one. Its competing phases and elements may have used any of our builds. Put on one zero, their energies agreed within 0.13 meV per atom in nine of ten, but about one magnetic run in fifty ended in another state."}, "notes": ["The moments are spins alone, and a site's is that within a sphere whose radius is about 0.4 of its atom's shortest bond.", "A label such as F2 counts that element's sites, in the structure's order.", "This is the lowest state found from 11 collinear starts.", "In our tests on five chlorides and bromides, the gap in r²SCAN with a U was up to 1.5 eV too narrow. We have tested no fluoride, whose gap may be several eV too narrow.", "With a U, an order of the d orbitals can distort a crystal far more than it really does."], "caution": "Some of these results are doubtful; see the notes after them.", "structure": {"cell": {"a": 5.007, "b": 8.962, "c": 9.587, "beta": 90.88}, "sites": [["Na", "4a", 0, 0, 0], ["Cu", "4e", 0, 0.3311, 0.25], ["Al", "4e", 0, 0.6634, 0.25], ["F", "8f", 0.1428, 0.4807, 0.6449], ["F", "8f", 0.1706, 0.1888, 0.649], ["F", "8f", 0.2103, 0.1746, 0.1378]], "relaxed_in": "r²SCAN+U (U = 3 eV on Cu)", "starting_structure": "a calculated one from the Alexandria database"}, "values": {"magnetic_order": "ferromagnetic", "kind_of_order_is_decided_in_this_method": false, "net_moment_μB_per_formula_unit": 1.0, "magnetisation_T": 0.11, "site_moments_μB": {"Cu": 0.82, "F2": 0.05}}, "ground_state": {"method": "r²SCAN+U", "program": "dft", "energy_above_hull_meV_per_atom": 17}, "notes_on_the_results": {"notes": ["The lowest orders that were compared lie within 1 meV per magnetic atom of each other, so in this method the crystal would order only below about 10 K, if at all, unless other pairs of spins couple more strongly.", "The crystal's relaxation began in space group P-31c with 18 atoms in the primitive cell, and didn't keep that symmetry.", "The magnetic order is undecided, since the lowest states are too close to rank with confidence. One of them has opposed spins and no net moment, and the values are for another.", "The electrons with a U may settle in several states, and this is the lowest that a search found in this cell. The orbitals with a U have less symmetry than the starting structure, and the atoms were free to follow. A run that starts from free atoms' orbitals, with high parallel spins, ends instead in a metal. That lies 65 meV per atom above the lowest state that a search of the orbitals finds, with both on a starting guess that a learned potential had relaxed and DFT hadn't."]}}